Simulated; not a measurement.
{"formula": "V2O4(OH)", "space_group": "C2/m", "property": "relaxed structure and formation energy", "method": {"name": "r²SCAN+U (U = 1 eV on V)", "program": "dft", "known_error": "On oxides and halides with a U in our tests, it missed measured formation enthalpies by 0.03 eV per atom and volumes by 1% on average. Its competing phases and elements may have used any of our builds. Put on one zero, their energies agreed within 0.13 meV per atom in nine of ten, but about one magnetic run in fifty ended in another state."}, "notes": ["A learned potential took the relaxation's first steps, and DFT finished it. No distortion of lower symmetry was looked for, except any that an order of spins or orbitals brings, so the crystal may be unstable against one.", "The hull is built from a list of measured and predicted phases of these elements, in the same method. Most of those were relaxed by a learned potential and then loosely by DFT, which in a few left the potential's cell as it was.", "The energies of the metals with a U, and of O₂, F₂ and Cl₂, each have a shift that is fitted to measured formation enthalpies.", "A label such as V1 counts that element's sites, in the structure's order.", "The formation energy is relative to V's fitted energy, O₂'s fitted energy and H₂ molecules.", "In our tests on six oxides and oxyhalides of Ti or V with one d electron, the gap in r²SCAN with a U was 0.1 to 0.7 eV too narrow in three, but about 0.8 too wide in the three whose measured gaps are only 0.1 to 0.2 eV.", "r²SCAN+U can choose the wrong magnetic order, or give one to a crystal that really has none.", "A U can give moments to a compound with one d electron that really has none, as it does the metal SrVO₃, and VO₂, whose ions really pair."], "caution": "Some of these results are doubtful; see the notes after them.", "structure": {"cell": {"a": 10.189, "b": 3.574, "c": 10.361, "beta": 97.08}, "sites": [["V", "4i", 0.1469, 0, 0.0583], ["V", "4i", 0.1871, 0, 0.3851], ["O", "4i", 0.0213, 0, 0.8895], ["O", "4i", 0.0293, 0, 0.3662], ["O", "4i", 0.2335, 0, 0.23], ["O", "4i", 0.2682, 0, 0.5724], ["O", "4i", 0.3213, 0, 0.9668], ["H", "4i", 0.034, 0, 0.7969]], "relaxed_in": "r²SCAN+U (U = 1 eV on V)", "before_relaxation": {"source": "a calculated one from the Alexandria database", "space_group": "C2/m", "cell": {"a": 10.421, "b": 3.655, "c": 10.47, "beta": 97.69}, "sites": [["V", "4i", 0.1473, 0, 0.0559], ["V", "4i", 0.1876, 0, 0.3852], ["O", "4i", 0.0192, 0, 0.8894], ["O", "4i", 0.0291, 0, 0.3627], ["O", "4i", 0.2343, 0, 0.2303], ["O", "4i", 0.2704, 0, 0.5719], ["O", "4i", 0.3206, 0, 0.9672], ["H", "4i", 0.0275, 0, 0.7951]]}}, "values": {"formation_energy_eV_per_atom": -2.106, "energy_above_hull_meV_per_atom": 30, "band_gap_eV": 0.27, "gap_is_direct": false, "least_direct_gap_eV": 0.29, "density_g_per_cm3": 3.24, "volume_Å3_per_atom": 11.7, "magnetic_order": "ferromagnetic", "kind_of_order_is_decided_in_this_method": false, "net_moment_μB_per_formula_unit": 1.0, "dimensions_of_bonding": 3, "is_polar": false, "nearest_neighbours_Å": {"O–H": 0.98, "V–O": 1.6}, "neighbours": {"V1": "6 O at 1.84 to 2.11 Å [VO₆ octahedron, uneven bonds, angles 75 to 103°]", "V2": "5 O at 1.60 to 2.01 Å [distorted VO₅ square pyramid]", "O1": "1 H at 0.98 Å and 2 V at 1.86 and 2.04 Å (V–O–V 105°)", "O2": "1 V at 1.60 Å", "O3": "2 V at 1.73 and 1.89 Å (137° apart)", "O4": "3 V (2 at 1.88 and 1 at 2.01 Å)", "O5": "3 V (2 at 1.84 and 1 at 2.11 Å, the nearest two 152° apart)", "H": "1 O at 0.98 Å, facing 1 O at 1.73 Å (O–H···O 151°)"}, "shortest_distances_of_other_pairs_Å": {"V–V": 3.09}, "lowest_mixture_of_other_formulas": [{"formula": "V3O7", "space_group": "C2/c", "share_of_atoms": 0.625, "formation_energy_eV_per_atom": -2.347, "structure_is_from": "the Materials Project"}, {"formula": "VO(OH)2", "space_group": "C2/c", "share_of_atoms": 0.375, "formation_energy_eV_per_atom": -1.784, "structure_is_from": "the Materials Project"}], "energy_above_that_mixture_meV_per_atom": 30}, "notes_on_the_results": {"notes": ["A like structure relaxes to a lower minimum, which may have another magnetic order, so the kind of order isn't decided.", "Through its 6 O, V1 shares edges with 3 V, and corners with 3 V (V–O–V 137 to 152°). Through its 5 O, V2 shares edges with 2 V, and corners with 3 V (V–O–V 137 to 143°).", "Another structure of this formula, one from Alexandria in space group P-1, which starts out like the crystal and relaxes to a lower minimum, lies 6 meV per atom below the crystal. That structure has a formation energy of −2.112 eV per atom and 11.8 Å³ per atom, and is listed with 16 atoms in its primitive cell. On its own mesh of k-points, that structure's gap is 1.0 eV in r²SCAN+U (a full calculation may find another magnetic order, and a gap that differs by about 1 eV).", "The magnetic order is undecided, since the lowest states are too close to rank with confidence.", "Occupations of the d shells' natural orbitals, out of 1 for each spin, with U = 1 eV on V: V1, majority 0.96, 0.34, 0.28, 0.27, 0.23 and minority 0.30, 0.27, 0.18 × 2, 0.10; V2, 0.39, 0.34, 0.32 × 2, 0.24 in both spins.", "The electrons with a U may settle in several states, and this is the lowest that a search found in this cell.", "The band gap is indirect, from the zone-boundary point k = (1, 0, −0.5) to the zone-boundary point k = (1, 0, 0). Both edges of the gap belong to the majority spin. The least direct gap within one spin lies at the zone-boundary point k = (1, 0, 0). Here k is in the reciprocal axes of the conventional cell."]}, "run_times": {"relaxation_and_ground_state": ["The learned potential PET-OMat, first guess at the structure, which DFT may not use (16 atoms): 13 s on 4 vCPUs (Intel Xeon).", "r²SCAN+U single point, 7 runs (16 atoms): from 7 s (36 k-points, spin-polarised, light settings) to 37 s (80 k-points, spin-polarised, light settings) on 4 vCPUs, summing to 1.8 min.", "r²SCAN+U single point, 15 runs: from 4 s (16 atoms, 96 k-points, spin-polarised, light settings) to 36 s (64 atoms, 32 k-points, spin-polarised, light settings) on 16 vCPUs, summing to 3.6 min.", "r²SCAN+U search for the lowest filling of the orbitals, 2 runs (16 atoms, 15 k-points, spin-polarised, light settings): 9 to 50 s each on 4 vCPUs (AMD EPYC).", "r²SCAN+U relaxation, 3 runs (16 atoms): from 14 s (225 k-points, 5 steps) to 24 s (108 k-points, spin-polarised, 9 steps) on 16 vCPUs (Intel Xeon), summing to 54 s.", "r²SCAN+U single point with band energies, 2 runs (16 atoms, 288 k-points, spin-polarised): 21 s (bands at 11 k-points) and 22 s (bands at 181 k-points) on 16 vCPUs (Intel Xeon).", "Together these used 96 vCPU-minutes."]}}